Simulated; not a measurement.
{"formula": "CuSO4·5H2O", "space_group": "P-1", "property": "dielectric response", "method": {"name": "r²SCAN+rVV10 finite displacements for the vibrations and the Born charges, by forces and Berry phases, and HSE06 perturbation theory for the electronic permittivity, at 0 K, in its magnetic order", "program": "dft", "known_error": "In our tests of this method on magnetic insulators in which HSE06 gave a value, most of them with a U, the electronic permittivity was typically 5% from the measured one (12 crystals, whose mean errors reached 10%), and the static one typically 7% (15, many measured at room temperature, whose mean errors reached 21%), but no tested crystal was molecular or hydrogen-bonded or was made of layers or chains."}, "notes": ["Perturbation theory here doesn't take r²SCAN with spin, so the electronic permittivity is HSE06's, on the same structure.", "Harmonic stretches of bonds to H lie several per cent above the real ones.", "The indices and the reflectance, at normal incidence, hold well below the gap and above the vibrations, and the polarisability is by Clausius and Mossotti's relation. A single permittivity is a mean over directions, and the single index and the reflectance follow from the mean electronic permittivity. The principal indices are listed lowest first, and the birefringence is their spread.", "Tensors have x along a and y in the plane of a and b, and a Born tensor is that of the atom at its site's listed position, with a row for each direction of the field. An element's sites are numbered in the structure's order.", "The listed frequencies are harmonic, at Γ and transverse, with each degenerate set given once, and a negative one is imaginary. Stability away from Γ wasn't calculated.", "The remaining notes are on the crystal's structure and ground state.", "Without a U, the gap in r²SCAN+rVV10 of a compound with moments on an open d shell can be several times too narrow.", "r²SCAN+rVV10 can choose the wrong magnetic order, or give one to a crystal that really has none."], "caution": "The crystal's structure or ground state is in some doubt; see the notes after the results.", "structure": {"cell": {"a": 5.948, "b": 6.005, "c": 10.464, "alpha": 77.25, "beta": 82.44, "gamma": 72.66}, "sites": [["Cu", "1a", 0, 0, 0], ["Cu", "1g", 0, 0.5, 0.5], ["H", "2i", 0.0791, 0.1905, 0.7055], ["H", "2i", 0.1222, 0.3093, 0.0946], ["H", "2i", 0.1601, 0.6358, 0.8835], ["H", "2i", 0.2237, 0.788, 0.5136], ["H", "2i", 0.2401, 0.6039, 0.6489], ["H", "2i", 0.2988, 0.9026, 0.3063], ["H", "2i", 0.3293, 0.1703, 0.6247], ["H", "2i", 0.333, 0.0975, 0.3737], ["H", "2i", 0.3391, 0.1824, 0.8736], ["H", "2i", 0.4267, 0.8942, 0.8896], ["S", "2i", 0.3812, 0.5109, 0.216], ["O", "2i", 0.0165, 0.7329, 0.9242], ["O", "2i", 0.1572, 0.2052, 0.6173], ["O", "2i", 0.1356, 0.6928, 0.5789], ["O", "2i", 0.2106, 0.7491, 0.1873], ["O", "2i", 0.291, 0.0345, 0.8967], ["O", "2i", 0.3388, 0.3949, 0.3531], ["O", "2i", 0.3662, 0.3616, 0.1237], ["O", "2i", 0.37, 0.9248, 0.3797], ["O", "2i", 0.3747, 0.4585, 0.8008]], "relaxed_in": "r²SCAN+rVV10", "starting_structure": "a measured one from the Crystallography Open Database"}, "values": {"static_permittivity": null, "electronic_permittivity": 2.36, "ionic_permittivity": null, "refractive_index": 1.54, "principal_refractive_indices": [1.517, 1.543, 1.55], "birefringence": 0.033, "reflectance_below_the_gap": 0.045, "electronic_polarisability_Å3_per_formula_unit": 12.9, "static_permittivity_tensor": null, "electronic_permittivity_tensor": [[2.4, 0.01, -0.02], [0.01, 2.38, 0.01], [-0.02, 0.01, 2.31]], "born_charges_e": [{"site": "Cu1", "mean": 1.98, "tensor": [[1.93, 0.06, 0.02], [0.01, 2.02, -0.07], [-0.13, 0.12, 2.0]]}, {"site": "Cu2", "mean": 1.87, "tensor": [[1.95, 0.04, 0.12], [0.06, 1.69, 0.04], [-0.02, 0.11, 1.97]]}, {"site": "H1", "mean": 0.57, "tensor": [[0.66, -0.08, -0.25], [-0.13, 0.38, 0.07], [-0.25, 0.09, 0.66]]}, {"site": "H2", "mean": 0.73, "tensor": [[1.37, 0.27, 0.22], [0.5, 0.38, -0.01], [0.39, 0, 0.43]]}, {"site": "H3", "mean": 0.68, "tensor": [[0.73, -0.52, -0.34], [-0.52, 0.71, 0.27], [-0.34, 0.25, 0.6]]}, {"site": "H4", "mean": 0.64, "tensor": [[0.58, 0.21, -0.51], [0.19, 0.54, -0.29], [-0.33, -0.26, 0.81]]}, {"site": "H5", "mean": 0.57, "tensor": [[0.56, -0.22, 0.46], [-0.06, 0.31, -0.06], [0.33, -0.2, 0.86]]}, {"site": "H6", "mean": 0.52, "tensor": [[0.45, 0.19, 0.13], [0.26, 0.58, 0.3], [0.12, 0.25, 0.52]]}, {"site": "H7", "mean": 0.68, "tensor": [[1.26, -0.25, 0.01], [-0.39, 0.45, 0.04], [0.12, 0.01, 0.32]]}, {"site": "H8", "mean": 0.62, "tensor": [[0.37, 0.18, -0.07], [0.18, 1.15, -0.03], [-0.12, -0.22, 0.34]]}, {"site": "H9", "mean": 0.67, "tensor": [[0.53, 0.6, -0.15], [0.36, 0.96, -0.27], [-0.11, -0.35, 0.51]]}, {"site": "H10", "mean": 0.68, "tensor": [[0.43, -0.44, 0.03], [-0.44, 1.24, 0.1], [-0.08, 0.28, 0.38]]}, {"site": "S", "mean": 3.53, "tensor": [[3.6, 0.15, -0.16], [0.07, 3.54, 0.17], [-0.07, 0.09, 3.45]]}, {"site": "O1", "mean": -1.17, "tensor": [[-1.38, 0.02, -0.01], [-0.07, -1.21, -0.23], [-0.09, -0.25, -0.93]]}, {"site": "O2", "mean": -1.03, "tensor": [[-1.28, 0.23, 0.06], [0.36, -0.87, 0.1], [0.03, 0.11, -0.96]]}, {"site": "O3", "mean": -1.03, "tensor": [[-1.08, -0.2, -0.06], [-0.28, -0.84, 0.04], [-0.08, 0.13, -1.17]]}, {"site": "O4", "mean": -1.52, "tensor": [[-1.33, 0.51, -0.14], [0.51, -2.03, 0.19], [-0.11, 0.09, -1.19]]}, {"site": "O5", "mean": -1.16, "tensor": [[-1.14, -0.06, 0.15], [0.07, -1.39, 0.14], [0.27, 0.08, -0.96]]}, {"site": "O6", "mean": -1.49, "tensor": [[-1.11, -0.07, 0.45], [-0.12, -1.31, 0.29], [0.41, 0.33, -2.06]]}, {"site": "O7", "mean": -1.57, "tensor": [[-1.41, -0.28, -0.31], [-0.34, -1.9, -0.69], [-0.35, -0.7, -1.4]]}, {"site": "O8", "mean": -1.13, "tensor": [[-1.21, -0.15, 0.19], [-0.15, -1.25, -0.07], [0.1, 0.07, -0.94]]}, {"site": "O9", "mean": -1.7, "tensor": [[-2.54, -0.13, 0.22], [-0.05, -1.29, -0.01], [0.23, 0.09, -1.27]]}], "infrared_active_frequencies_cm-1": [-29, 63, 83, 101, 111, 123, 135, 148, 160, 162, 171, 181, 201, 212, 236, 244, 264, 271, 294, 297, 431, 451, 464, 472, 475, 490, 535, 537, 554, 583, 586, 610, 617, 634, 655, 694, 740, 755, 774, 811, 853, 889, 964, 973, 989, 1051, 1103, 1121, 1600, 1624, 1637, 1661, 1683, 3182, 3241, 3265, 3300, 3315, 3356, 3431, 3485, 3545, 3585], "permittivity_that_each_adds": null, "other_optical_frequencies_cm-1": [70, 82, 89, 104, 112, 118, 136, 151, 160, 178, 186, 212, 221, 238, 261, 287, 297, 349, 384, 438, 448, 462, 494, 521, 546, 576, 597, 604, 625, 633, 651, 674, 709, 726, 762, 766, 812, 843, 905, 950, 972, 987, 1047, 1105, 1160, 1608, 1630, 1645, 1654, 1684, 3178, 3237, 3263, 3299, 3323, 3376, 3431, 3485, 3545, 3600], "highest_polar_longitudinal_frequency_cm-1": 3606}, "measured": ["Measured: refractive index 1.5368 (at 589 nm, 293 K).", "Measured: refractive index 1.514 (triclinic, single value listed).", "Measured: refractive index 1.5368 (chalcanthite, at 589 nm).", "Measured: size of the birefringence 0.029 (chalcanthite, single crystal, at 589 nm).", "Measured: size of the birefringence 0.03 (chalcanthite, at 589 nm)."], "ground_state": {"method": "r²SCAN+rVV10", "program": "dft", "energy_above_hull_meV_per_atom": 0, "magnetic_order": "ferromagnetic", "kind_of_order_is_decided_in_this_method": false}, "notes_on_the_results": {"notes": ["The static permittivity is too unsure to count as a result. A polar vibration, at 29i cm⁻¹, is too near zero to tell whether the crystal would distort, since for such a vibration a real frequency under 33 cm⁻¹ can't be told from an imaginary one. From the electrons and the real vibrations alone, the static permittivity would be principal values of 5.15, 5.65 and 6.88, with a mean of 5.89. That leaves out a polar vibration that came out imaginary or at zero, so a real crystal's value may be far higher for a field along that vibration's dipole.", "The lowest optical vibration's kinetic energy is 94% O, and the highest one's 94% H.", "By site, the lowest vibration's kinetic energy is 77% O1 and 10% O5.", "The structure's symmetry forbids piezoelectricity.", "For comparison, the crystal was relaxed again and calculated wholly in PBEsol, with a U of 7 eV on Cu, without dispersion forces. Its volume there is 2.8% larger. Its gap on the k-mesh is then 2.46 eV. That gives a mean electronic permittivity of 2.55 and a static one of 6.33, with the lowest vibration at 51 cm⁻¹. That relaxation, and any run in PBEsol with phonons or Berry phases, count in this record's times, but not in its values.", "The remaining notes are on the crystal's structure and ground state.", "Its volume ends 5% smaller than in the measured structure from which it began. The calculation leaves out thermal and zero-point expansion.", "Learned potentials relaxed some other structures of this formula and put them higher, and DFT didn't calculate them, so one may still be lower.", "The magnetic order is undecided, since the lowest states are too close to rank with confidence."]}, "run_times": {"this_property": ["r²SCAN+rVV10 finite-difference Γ-point phonons with their ground state (42 atoms, 60 k-points, spin-polarised): 70 min on 16 vCPUs (Intel Xeon).", "r²SCAN+rVV10 single point with Berry-phase polarisation, 127 runs (42 atoms, 75 k-points, spin-polarised): 23 to 93 s each on 16 vCPUs (Intel Xeon), summing to 1.8 h.", "HSE06 single point (42 atoms, 18 k-points, spin-polarised): 55 s on 16 vCPUs (Intel Xeon).", "HSE06 DFPT permittivity and Born charges with their ground state (42 atoms, 18 k-points, further k-points of its own for the field's response, spin-polarised): 12 min on 32 vCPUs (Intel Xeon).", "PBEsol+U single point, 2 runs (42 atoms, 32 k-points, spin-polarised): 11 to 17 s each on 16 vCPUs (Intel Xeon).", "PBEsol+U search for the lowest filling of the orbitals (42 atoms, 8 k-points, spin-polarised, light settings): 85 s on 4 vCPUs (Intel Xeon).", "PBEsol+U relaxation, 2 runs (42 atoms, spin-polarised): 42 s (32 k-points, 9 steps) and 76 s (126 k-points, 2 steps) on 16 vCPUs (Intel Xeon).", "PBEsol+U single point with band energies, 2 runs (42 atoms, 126 k-points, spin-polarised): 31 s (bands at 81 k-points) and 58 s (bands at 107 k-points) on 16 vCPUs.", "PBEsol+U DFPT Γ-point phonons, permittivity and Born charges with their ground state (42 atoms, 50 k-points, further k-points of its own for the field's response, spin-polarised): 6.7 min on 16 vCPUs (Intel Xeon).", "Together these used 58 vCPU-hours."]}}